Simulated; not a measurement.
{"formula": "ZnCoFe4O8", "space_group": "F-43m", "property": "quasiparticle band gap", "method": {"name": "G₀W₀ from r²SCAN, without phonons or spin–orbit coupling", "program": "VASP 6.6.1", "known_error": "In our tests on 16 magnetic insulators of 3d metals, G₀W₀ from r²SCAN missed the measured gap, mostly an optical one, by 0.35 eV on average and by 1.1 at worst, and was usually too narrow, but in one more, which r²SCAN leaves nearly without a gap, it was 2.3 eV too narrow."}, "notes": ["The remaining notes are on the crystal's structure and ground state.", "In our tests on oxides, the gap in r²SCAN with a U missed measured ones by 0.5 eV on average, and was about as often too wide as too narrow.", "r²SCAN+U can choose the wrong magnetic order, or give one to a crystal that really has none."], "caution": "The crystal's structure or ground state is in some doubt; see the notes after the results.", "values": {"band_gap_eV": null}, "structure": {"cell": {"a": 8.453}, "sites": [["Zn", "4a", 0, 0, 0], ["Co", "4c", 0.25, 0.25, 0.25], ["Fe", "16e", 0.6248, 0.6248, 0.6248], ["O", "16e", 0.3848, 0.3848, 0.3848], ["O", "16e", 0.8652, 0.8652, 0.8652]], "relaxed_in": "r²SCAN+U (U = 2.3 eV on Co and 2.5 eV on Fe)", "starting_structure": "a calculated one from the Materials Project"}, "ground_state": {"method": "r²SCAN+U", "program": "our DFT code", "energy_above_hull_meV_per_atom": 6, "band_gap_eV": 1.14, "magnetic_order": "ferrimagnetic"}, "notes_on_the_results": {"notes": ["G₀W₀ gives no result, since VASP's run in r²SCAN ended with no gap, and so would screen the crystal as a metal.", "The remaining notes are on the crystal's structure and ground state.", "Learned potentials relaxed some other structures of this formula and put them higher, and DFT didn't calculate them, so one may still be lower."]}, "run_times": {"this_property": ["VASP, ground state for G₀W₀, unfinished (14 atoms, 4 k-points): 2.6 min on 16 vCPUs (AMD EPYC)."]}}